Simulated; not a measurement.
{"formula": "CdCl2·H2O", "space_group": "Cmcm", "property": "band gap", "method": {"name": "HSE06, without phonons or spin–orbit coupling, but for the values that name the coupling", "program": "dft", "known_error": "In our tests on crystals other than halides to which it gave 4 to 6 eV, HSE06 missed 14 measured band gaps by 0.4 eV on average, nearly always too narrow, and 28 edges of absorption by as much, either way."}, "notes": ["HSE06's band edges were sought on its k-mesh, at points where the ground state's bands lie at or near their edges, and where its own levels pointed to a narrower gap. So a place that symmetry doesn't fix is usually taken from those bands, and is only rough.", "Coordinates of k are in the reciprocal axes of the conventional cell."], "caution": "The crystal's structure or ground state is in some doubt; see the notes after the results.", "structure": {"cell": {"a": 10.335, "b": 5.696, "c": 6.558}, "sites": [["Cd", "4a", 0, 0, 0], ["O", "4c", 0, 0.3226, 0.25], ["H", "8g", 0.075, 0.4275, 0.25], ["Cl", "8g", 0.1628, 0.8113, 0.25]], "relaxed_in": "r²SCAN+rVV10", "starting_structure": "a calculated one from the Alexandria database"}, "values": {"band_gap_eV": 4.51, "gap_type": "indirect", "valence_top_at": "near k = (0, 0.62, 0)", "conduction_bottom_at": "Γ", "least_direct_gap_eV": 4.79, "least_direct_gap_at": "Γ", "band_gap_with_spin_orbit_eV": 4.51}, "ground_state": {"method": "r²SCAN+rVV10", "program": "dft", "energy_above_hull_meV_per_atom": 43, "band_gap_eV": 3.66, "magnetic_order": "none"}, "notes_on_the_results": {"notes": ["Spin–orbit coupling doesn't change the gap in r²SCAN on this structure, and so is taken not to change HSE06's.", "The remaining notes are on the crystal's structure and ground state.", "The crystal's relaxation moved far from the starting structure."]}, "run_times": {"this_property": ["HSE06 single point with band energies (12 atoms, 36 k-points, bands at 5 k-points): 8 s on 16 vCPUs (Intel Xeon).", "r²SCAN single point, 2 runs (12 atoms): 6 s (48 k-points) and 15 s (240 k-points) on 4 vCPUs (Intel Xeon).", "r²SCAN single point with band energies, 2 runs (12 atoms, 48 k-points): 9 s (bands at 21 k-points) and 14 s (bands at 77 k-points) on 4 vCPUs (Intel Xeon).", "r²SCAN+SOC single point with band energies (12 atoms, 48 k-points, with a search for the band edges over many further k-points): 5 s on 16 vCPUs (AMD EPYC).", "Together these used 6.4 vCPU-minutes.", "Of these, the runs added for a study of the band edges with spin–orbit coupling (methods run: r²SCAN, r²SCAN+SOC) used 4.3 vCPU-minutes.", "A calculation may also rest on runs that weren't added for it."]}}